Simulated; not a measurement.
{"formula": "Nb2P4O15", "space_group": "P2_1", "property": "core-level binding energy in X-ray photoemission", "of": {"line": "Nb 3d5/2"}, "method": {"name": "HSE06 without the valence electrons' spin–orbit coupling, with a core electron taken out of one atom in a supercell of 84 atoms, and the valence electrons relaxed (ΔSCF)", "program": "dft", "known_error": "In our tests without moments, this calculation in HSE06 put 15 measured lines of elements past Ti too low by 0.4 to 2.8 eV, so only differences between one element's crystals should be set against measurements."}, "notes": ["The hole leaves the supercell charged. The DFT code adds 0.68 eV for its periodic images, with the electrons' permittivity of 2.8 to 2.9 that it gives in r²SCAN.", "Counted from the valence band's top, an energy tells as much of that top as of the atom's charge, and a spectrum that is counted from the Fermi level would lie higher.", "The sites of Nb are numbered as the structure lists them, and a value without a site is the mean over its atoms.", "The energies are the calculation's own, with no measured line to set their scale. In the supercell, the DFT code's search for a lower state of the electrons was off. Satellites, vibrations and surfaces are left out.", "The remaining notes are on the crystal's structure and ground state.", "In a wide-gap oxide of Ti, V, Nb, Ta, Mo or W, the gap in r²SCAN is typically 0 to 15% below the measured edge of absorption, by our tests."], "structure": {"cell": {"a": 8.435, "b": 6.649, "c": 10.951, "beta": 105.79}, "sites": [["Nb", "2a", 0.1961, 0, 0.4017], ["Nb", "2a", 0.2158, 0.9766, 0.8975], ["P", "2a", 0.1732, 0.6731, 0.1432], ["P", "2a", 0.1901, 0.2971, 0.6577], ["P", "2a", 0.413, 0.6149, 0.6113], ["P", "2a", 0.4163, 0.3512, 0.1456], ["O", "2a", 0.0153, 0.5566, 0.094], ["O", "2a", 0.0355, 0.4152, 0.5983], ["O", "2a", 0.1606, 0.2149, 0.3159], ["O", "2a", 0.1707, 0.809, 0.7769], ["O", "2a", 0.1735, 0.809, 0.2534], ["O", "2a", 0.1993, 0.2271, 0.7909], ["O", "2a", 0.2193, 0.1273, 0.5739], ["O", "2a", 0.2218, 0.7826, 0.0376], ["O", "2a", 0.2815, 0.7108, 0.5113], ["O", "2a", 0.3089, 0.1986, 0.0661], ["O", "2a", 0.319, 0.5193, 0.1975], ["O", "2a", 0.3451, 0.4425, 0.6823], ["O", "2a", 0.4463, 0.0215, 0.4294], ["O", "2a", 0.464, 0.957, 0.9143], ["O", "2a", 0.4818, 0.7692, 0.7213]], "relaxed_in": "r²SCAN", "starting_structure": "a calculated one from the Materials Project"}, "values": {"binding_energy_from_the_valence_band_top_eV": 203.11, "binding_energy_from_the_valence_band_top_by_site_eV": {"Nb1": 203.16, "Nb2": 203.07}, "counted_from": "the valence band's top"}, "ground_state": {"method": "r²SCAN", "program": "dft", "energy_above_hull_meV_per_atom": 15, "magnetic_order": "none"}, "notes_on_the_results": {"notes": ["The same calculation in plain r²SCAN gives a mean of 204.97 eV. Part of that difference is the core's own, and alike in all of the element's crystals.", "The remaining notes are on the crystal's structure and ground state.", "The crystal's relaxation began in space group P1 with 42 atoms in the primitive cell, and ended within 0.03 Å of the higher symmetry of space group P2_1."]}, "run_times": {"this_property": ["HSE06 single point (42 atoms, 8 k-points): 30 s on 16 vCPUs (AMD EPYC).", "r²SCAN DFPT permittivity and Born charges with their ground state (42 atoms, 18 k-points, further k-points of its own for the field's response): 54 s on 16 vCPUs (AMD EPYC).", "pydefect, image-charge correction: 2 s on 4 vCPUs (AMD EPYC).", "HSE06 ΔSCF core-level binding energy from a ground state and a spin-polarised core-hole run, 2 runs (84 atoms, 4 k-points): 12 to 18 min each on 32 vCPUs (AMD EPYC).", "r²SCAN single point (42 atoms, 8 k-points): 22 s on 4 vCPUs (AMD EPYC).", "r²SCAN ΔSCF core-level binding energy from a ground state and a spin-polarised core-hole run, 2 runs (84 atoms, 4 k-points): 1.7 min each on 16 vCPUs (AMD EPYC).", "Together these used 17 vCPU-hours."]}}